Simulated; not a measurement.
{"formula": "VNiIr", "space_group": "Cm", "property": "orbital make-up of the electronic states", "method": {"name": "r²SCAN, with Löwdin's projections of the states", "program": "our DFT code", "known_error": "In our tests on 61 crystals, our DFT code and VASP agreed within 0.05 eV on a centre and 1 point on a share nine times in ten, but another choice of orbitals often changes a share by 10 to 60% of itself, and typically moves a centre by 0.1 eV, or by 0.3 for an early metal's d and 0.7 for a metal's p."}, "notes": ["Our DFT code projects the states on free atoms' orbitals, made orthogonal by Löwdin's method, and our own script averages over energy, so counts and shares are approximate.", "A shell's centre is the mean energy of the middle 80% of its filled states, over all its element's atoms, and its marks are the means around their 10% and 90% points. Its count includes its share of the bonds, so a formally empty shell has one too.", "Energies are from the Fermi level, and states are counted down to −12 eV, or −17 for V 3d. A shell may have gaps between its marks, so its centre is a mean and needn't be a level. Weight in a distant band can pull a mark far out, and the centre too.", "Densities of states are of both spins, and are converged to about 5%, except beside narrow peaks and in dips. Those at the Fermi level are averaged over about 0.1 eV, so beside a steep edge they take in its tail.", "The rest of the states lies in shells that aren't named, such as most elements' outer s, or in no orbital, as between the atoms. Most metals' empty p shells aren't projected on, so their neighbours' counts and shares take in part of that weight.", "These states are calculated without spin–orbit coupling, which would split Ir 5d."], "caution": "The crystal's structure or ground state is in some doubt; see the notes after the results.", "structure": {"cell": {"a": 8.098, "b": 3.715, "c": 5.22, "beta": 106}, "sites": [["V", "2a", 0, 0, 0], ["V", "2a", 0.3156, 0, 0.6177], ["Ni", "2a", 0.3267, 0, 0.1401], ["Ni", "2a", 0.6589, 0, 0.3046], ["Ir", "2a", 0.6633, 0, 0.8186], ["Ir", "2a", 0.9884, 0, 0.4739]], "relaxed_in": "r²SCAN", "starting_structure": "a calculated one from the Alexandria database"}, "values": {"filled_shells": {"V 3d": {"electrons_per_atom": 3.9, "centre_eV": -2.52, "lower_mark_eV": -5.4, "upper_mark_eV": -0.4}, "Ni 3d": {"electrons_per_atom": 8.8, "centre_eV": -2.25, "lower_mark_eV": -4.3, "upper_mark_eV": -0.8}, "Ir 5d": {"electrons_per_atom": 7.9, "centre_eV": -3.85, "lower_mark_eV": -5.8, "upper_mark_eV": -1.3}}, "states_at_the_fermi_level_per_eV_per_atom": 0.72, "mean_states_per_eV_per_atom_in_ranges_from_the_fermi_level": {"−1.5 to 0 eV": 1.06, "−0.3 to 0 eV": 0.78, "0 to 0.3 eV": 0.79, "0 to 1.5 eV": 1.18}, "shares_at_the_fermi_level_percent": {"V 3d": 51, "Ni 3d": 24, "Ir 5d": 17, "the rest": 8}, "states_at_the_fermi_level_per_eV_per_atom_of_its_element": {"V 3d": 1.1, "Ni 3d": 0.52, "Ir 5d": 0.36}}, "ground_state": {"method": "r²SCAN", "program": "our DFT code", "energy_above_hull_meV_per_atom": 36, "magnetic_order": "antiferromagnetic", "kind_of_order_is_decided_in_this_method": false}, "notes_on_the_results": {"notes": ["Within 1.5 eV of the Fermi level the density of states, per eV and atom and averaged over about 0.1 eV, is highest (1.60) at +1.20 eV. Within 1.5 eV of the Fermi level it is lowest (0.71) at −0.05 eV.", "The remaining notes are on the crystal's structure and ground state.", "The magnetic order is undecided, since the lowest states are too close to rank with confidence. Only some starts reach its moments, and DFT often gives such a metal moments that the real one lacks, so this one's may not be real."]}, "run_times": {"this_property": ["Our DFT code, r²SCAN single point with density of states (12 atoms, 350 k-points, 2,106-point k-mesh for the density of states, spin-polarised): 7.0 min on 16 vCPUs (AMD EPYC)."]}}